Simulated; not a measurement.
{"formula": "Mg3ZnO4", "space_group": "P4/mmm", "property": "point defect", "of": {"defect": "interstitial H"}, "method": {"name": "DD-RSH-CAM supercell at one k-point, with the atoms held where r²SCAN left them after a search in PBEsol, and corrected for its size", "program": "VASP 6.6.1, with our DFT code for the band gap and the permittivities, and pydefect 0.10.1 for the correction", "known_error": "Hydrogen's levels were 0.13 eV from measured ones on average in eight semiconductors, though in wide gaps it came out deep where a shallow state is also seen."}, "notes": ["Charges from +1 to −1 were calculated, in a supercell of 96 atoms whose images lie 10.3 Å apart. There, at one mean-value k-point, away from Γ, VASP relaxed twelve defect structures with PBEsol, and then, with r²SCAN, the best at each charge that the defect held. A relaxation stops, often at its first step in the second functional, once it is predicted to gain under 4 meV more in the first or 8 meV in the second, and that gain is counted. One that runs out of steps may have up to 50 meV left. The size correction (after Kumagai and Oba) uses a static permittivity of 11.9 to 12.4 by axis.", "Only its likeliest places were calculated, so a lower one may have been missed. Only the nearest neighbours are listed, so longer bonds may be left out.", "In our tests on nine oxides of Zn, Cd or main-group metals, DD-RSH-CAM's gap was always wider than the measured one, by 0.7 eV on average. So this gap may be too wide, and levels may lie nearer one edge or both than is given.", "The remaining notes are on the crystal's structure and ground state.", "The gap in r²SCAN is typically 20 to 30% too narrow, by our tests."], "caution": "Some of these results are doubtful; see the notes after them.", "values": {"host_band_gap_eV": 6.49, "stable_charges": null, "transition_levels": [{"charges": "+1/-1", "above_valence_band_eV": null, "below_conduction_band_eV": null}]}, "structure": {"cell": {"a": 2.987, "c": 8.439}, "sites": [["Mg", "1a", 0, 0, 0], ["Mg", "2h", 0.5, 0.5, 0.2505], ["Zn", "1b", 0, 0, 0.5], ["O", "1c", 0.5, 0.5, 0], ["O", "1d", 0.5, 0.5, 0.5], ["O", "2g", 0, 0, 0.2476]], "relaxed_in": "r²SCAN", "starting_structure": "a calculated one from the Alexandria database"}, "ground_state": {"method": "r²SCAN", "program": "our DFT code", "energy_above_hull_meV_per_atom": 24, "magnetic_order": "none"}, "notes_on_the_results": {"notes": ["VASP then ran DD-RSH-CAM on three of the defect's structures and on the perfect cell, with the atoms held. Those are the states that were stable in r²SCAN or might become so, and the hybrid hasn't tested any other charge. The valence-band top is the perfect cell's highest level, moved by r²SCAN's step from its k-point to the true top, and the gap of 6.5 eV is DD-RSH-CAM's by our DFT code. DD-RSH-CAM's share of exact exchange falls from 100% at short range to 29% at long range, which is the inverse of the crystal's electronic permittivity, and is half way between at 0.3 Å.", "As the Fermi level rises through the gap, the defect's charge seems to go from +1 to −1. (+1/−1) isn't settled: at a charge of 0, the search for a trapped electron found only one that has at most a quarter of its orbital on any one atom, and whose depth this method can't give. Such a carrier can still be a small polaron that one atom shares with its neighbours. By r²SCAN or r²SCAN+rVV10, with the self-interaction taken out, most that we examined had over two thirds of their orbital on seven atoms. Whatever that state's energy, the charges +1 and −1 cross 5.21 eV above the valence-band top and 1.28 eV below the conduction-band bottom, so the donor level is at least that deep. The charge of −1 may not be stable at all, since the state at a charge of 0 may lie lower.", "Counting from the valence-band top, the study from r²SCAN's energies, in HSE06's gap of 4.5 eV, has (+1/−1) unsettled at 3.77 eV.", "At a charge of +1, it has 1 O at 0.97 Å. At a charge of −1, it has 2 Zn at 1.61 Å and 2 Mg at 2.06 Å.", "In r²SCAN the lowest state at a charge of −1 came from the proton's own structure, and lies 0.09 eV below the best from the other starting structures.", "Another form of this crystal is 2 meV per atom lower, so this one may be unstable to a distortion that this supercell can't hold."]}, "run_times": {"this_property": ["Our DFT code, r²SCAN DFPT permittivity and Born charges with their ground state (8 atoms, 128 k-points, further k-points of its own for the field's response): 11 s on 4 vCPUs (AMD EPYC).", "Our DFT code, RPA@r²SCAN dielectric matrix at one q-point with its ground state (8 atoms, 9 k-points, 676 empty bands, 150 eV screening cutoff): 7 s on 4 vCPUs (AMD EPYC).", "Our DFT code, DD-RSH-CAM single point (8 atoms, 147 k-points): 14 s on 16 vCPUs (AMD EPYC).", "Our DFT code, DD-RSH-CAM's screened stand-in single point with band energies (8 atoms, 147 k-points, bands at 3 k-points): 28 s on 16 vCPUs (AMD EPYC).", "Our DFT code, r²SCAN single point (8 atoms, 128 k-points): 5 s on 4 vCPUs (AMD EPYC).", "Our DFT code, HSE06 single point with band energies (8 atoms, 147 k-points, bands at 3 k-points): 23 s on 16 vCPUs (AMD EPYC).", "Our DFT code, r²SCAN single point with band energies (8 atoms, 288 k-points, bands at 4 k-points): 7 s on 4 vCPUs (AMD EPYC).", "Our DFT code, r²SCAN DFPT Γ-point phonons, permittivity and Born charges with their ground state (8 atoms, 128 k-points, further k-points of its own for the field's response): 21 s on 4 vCPUs (AMD EPYC).", "pydefect, finite-size charge corrections, 22 runs: 2 to 3 s each on 4 vCPUs, summing to 50 s.", "Its runs, timed or not, include those on the perfect crystal, and the semilocal search for the defect's structures."]}}